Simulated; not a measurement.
{"formula": "GeS", "space_group": "P2_1/m", "property": "Bader charges", "method": {"name": "r²SCAN+rVV10, with Bader's analysis of the density", "program": "our DFT code", "known_error": "In our tests on over 100 crystals, our DFT code's and VASP's mean charges of an element differed by 0.01 e in the median, and by about 0.3 e at most, in perchlorates, where our DFT code's match a calculation with all the electrons."}, "notes": ["A Bader charge is not an oxidation state: in a salt it's usually smaller, and in an alloy it also counts how the atoms share the space.", "Our own script averages the atoms' charges, and gives any maximum of the density on a bond between two like atoms of a non-metal or metalloid to those atoms."], "caution": "The crystal's structure or ground state is in some doubt; see the notes after the results.", "structure": {"cell": {"a": 4.495, "b": 3.636, "c": 5.639, "beta": 110.66}, "sites": [["Ge", "2e", 0.2421, 0.25, 0.389], ["S", "2e", 0.1326, 0.25, 0.7771]], "relaxed_in": "r²SCAN+rVV10", "starting_structure": "a calculated one from the Alexandria database"}, "values": {"mean_charges_e": {"Ge": 0.82, "S": -0.82}, "mean_basin_volumes_Å3": {"Ge": 17.3, "S": 25.8}}, "ground_state": {"method": "r²SCAN+rVV10", "program": "our DFT code", "energy_above_hull_meV_per_atom": 50, "magnetic_order": "none"}, "notes_on_the_results": {"notes": ["The remaining notes are on the crystal's structure and ground state.", "Another structure of this formula, a measured one (COD 2107064) in space group Pnma, whose strongest bonds, judged by their lengths, form layers, lies 30 meV per atom below the crystal.", "In r²SCAN+rVV10, a gap as narrow as this crystal's is often half the real one, or less."]}, "run_times": {"this_property": ["Our DFT code, r²SCAN+rVV10 single point with Bader charges (4 atoms, 420 k-points): 12 s on 4 vCPUs (AMD EPYC)."]}}